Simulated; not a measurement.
{"formula": "La3PdGa3Ge2", "space_group": "P-62m", "property": "electric field gradients and quadrupole couplings", "method": {"name": "r²SCAN", "program": "our DFT code", "known_error": "In our tests on 74 crystals, 83 quadrupole couplings of various elements lay typically 10% from the measured ones, and within 25% four times in five, though small ones can be far off."}, "notes": ["The gradients are for atoms at rest. Vzz is the tensor's principal value of largest size. A coupling is the size of eQVzz/h, for the isotope's tabulated quadrupole moment Q (Stone, IAEA, INDC(NDS)-0833, 2021).", "The gradient at Pd is what is left of large parts that cancel. In our repeats of gradients over 0.3 × 10²¹ V/m² that passed our other checks, our DFT code's and VASP's sizes differed by over a quarter at 3 of 36 sites of Pd and 12 of 55 of Pt."], "caution": "Some of these results are doubtful; see the notes after them.", "structure": {"cell": {"a": 7.329, "c": 4.409}, "sites": [["La", "3f", 0.4087, 0, 0], ["Pd", "1a", 0, 0, 0], ["Ga", "3g", 0.7763, 0, 0.5], ["Ge", "2d", "1/3", "2/3", 0.5]], "relaxed_in": "r²SCAN", "starting_structure": "a calculated one from the Alexandria database"}, "values": {"sites": {"La": {"Vzz_1e21_V_per_m2": 5.13, "asymmetry": 0.66, "isotope": "139La", "quadrupole_coupling_size_MHz": 25.6, "highest_NQR_line_MHz": 5.23}, "Pd": {"Vzz_1e21_V_per_m2": -1.96, "asymmetry": 0.0, "isotope": "105Pd", "quadrupole_coupling_size_MHz": 31.3, "highest_NQR_line_MHz": 9.38}, "Ga": {"Vzz_1e21_V_per_m2": -6.79, "asymmetry": 0.18, "Vzz_axis": "along c", "isotope": "69Ga", "quadrupole_coupling_size_MHz": 28.1, "highest_NQR_line_MHz": 14.1}, "Ge": {"Vzz_1e21_V_per_m2": -15.6, "asymmetry": 0.0, "isotope": "73Ge", "quadrupole_coupling_size_MHz": 74.0, "highest_NQR_line_MHz": 12.3}}}, "ground_state": {"method": "r²SCAN", "program": "our DFT code", "energy_above_hull_meV_per_atom": 91, "magnetic_order": "none"}, "notes_on_the_results": {"notes": ["By Löwdin's projections, Ga's p orbital along the axis of Vzz holds 0.84 electrons, and the two across it 0.64 each on average. These counts move charge from anions to cations, so they compare only between sites with like neighbours, and to about 0.03 electron. In our tests such counts followed large changes of a gradient, but not always those of about 10%.", "At La, Pd and Ge, a coarser mesh of k-points may change the gradient by up to a quarter, or by 0.04 × 10²¹ V/m² where it is small."]}, "run_times": {"this_property": ["Our DFT code, r²SCAN single point with electric field gradients (9 atoms, 2,299 k-points): 23 s on 16 vCPUs (AMD EPYC).", "Our DFT code, r²SCAN single point with electric field gradients (9 atoms, 1,215 k-points): 50 s on 4 vCPUs (AMD EPYC).", "Our DFT code, r²SCAN single point (9 atoms, 539 k-points): 34 s on 4 vCPUs (AMD EPYC).", "Together these used 12 vCPU-minutes."]}}